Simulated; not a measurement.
{"material": "P4/mbm Nb₃Si₂(110) on Pbcn Mo₂C(010)", "family": "joints between two conductors", "design": {"substrate": "Mo2C", "film": "Nb3Si2", "fit": 1}, "method": "One abrupt interface between two stoichiometric slabs in vacuum, at 0 K, with the film strained to the substrate. Indices are on the axes of each space group's standard setting. Each crystal was relaxed beforehand in r²SCAN+rVV10 in VASP. The learned potential PET-MAD ranked its faces and endings, and with D3 chose the arrangement, and but for magnetic metals and some other magnets set the film's thinning and inner displacements and each slab's far face, which DFT holds as they are. r²SCAN+rVV10 in our DFT code (PAW, 480 eV, dipole correction) relaxed up to 6 Å on each side of the interface, and the same atoms of each slab alone, for up to three pairs of endings. The values are those of the pair with the highest work of separation less the cost of its two cuts, which is the potential's less what the bare slabs gain in DFT.", "check_against_measurements": {"summary": "The works were compared with published values for 30 pairs. The 6 pairs of solid elements, whose values rest on estimated surface energies, were 0.27 J/m² off (root mean square), but the 24 of a metal on a carbide, nitride or boride, mostly measured as liquid drops and then raised by 28% (the median by which the solid metals' calculated surface energies exceed their liquids' measured surface tensions), were 1.3 J/m² too high on average, and their differences hardly beat predicting none (1.15 against 1.26 J/m²). The work functions of 41 faces, nearly all of elements, were 0.31 eV off, and 0.11 eV too low on average. Works between other compounds, and the distance, are unchecked. About a fifth of the library was added after this comparison: most of its magnets, ordered alloys and semimetals, every crystal of over 24 atoms, and those with Pr, Nd or a noble gas.", "properties": {"work of separation": {"bar": "missed, with an error in a change of 1.18 J/m², against a bar of 0.45 and 1.44 for predicting no change", "least_change_taken_as_resolved": "1.45 J/m²"}, "contact potential": {"bar": "missed, with an error in a change of 0.41 eV, against a bar of 0.30 and 0.82 for predicting no change", "least_change_taken_as_resolved": "0.45 eV"}}}, "warnings": ["Nothing tests how far the two crystals would react in time, or whether this interface could be grown. Other faces, endings or oxygen contents can give very different values."], "caution": "Some of these results are doubtful; see the notes after them.", "substrate": {"formula": "Mo2C", "space_group": "Pbcn", "lattice_lengths_A": [4.721, 6.046, 5.207], "face": "(010)", "cells_in_the_ending": 1, "outer_planes_before_relaxing": "Mo₂C, Mo₂C at 1.5 Å", "on_the_relaxed_bare_face": "each element's outermost atom lies at a depth of 0.0 Å for C and 0.2 Å for Mo", "bare_work_function_eV": 4.41}, "film": {"formula": "Nb3Si2", "space_group": "P4/mbm", "lattice_lengths_A": [6.72, 6.72, 3.497], "face": "(110)", "cells_in_the_ending": 1, "outer_planes_before_relaxing": "Si, Nb at 0.4 Å, Nb₂ at 1.2 Å, Nb at 1.9 Å", "on_the_relaxed_bare_face": "each element's outermost atom lies at a depth of 0.0 Å for Si and 0.6 Å for Nb", "note": "The lattice lengths are the unstrained crystal's, and the bare levels the strained film's.", "bare_work_function_eV": 4.63}, "fit": "3 cells of Nb₃Si₂(110) on 4 of Mo₂C(010), with [1-10] along [100], in 98.3 Å² and 186 atoms; the film is strained by −0.6% and −0.7% in the plane and +0.7% along its normal", "values": {"work_of_separation_J_per_m2": 4.93, "shortest_distance_across_A": 1.96, "contact_potential_eV": 0.22}, "standard_errors": {"work_of_separation_J_per_m2": 0.09, "contact_potential_eV": 0.1, "shortest_distance_across_A": 0.01}, "definitions": {"work_of_separation_J_per_m2": "The energy to part the interface into two relaxed slabs, with the film still strained.", "shortest_distance_across_A": "The shortest distance between an atom of the substrate and one of the film.", "contact_potential_eV": "The film's work function less the substrate's, on the bare faces that join.", "standard_errors": "Rough allowances for tied endings, a field in a slab, charge in r²SCAN's bands or a semimetal's gap on the k-mesh. They aren't statistical, and leave out the method's own error."}, "search": ["the learned potential PET-MAD, with D3's dispersion, relaxed 96 placings of 6 pairs of endings, and has a work of separation of 5.08 J/m² for this one", "Mo₂C ends, before relaxing and in one cell of its face, in Mo₂C, Mo₂C at 1.5 Å", "Nb₃Si₂ ends, before relaxing and in one cell of its face, in Si, Nb at 0.4 Å, Nb₂ at 1.2 Å, Nb at 1.9 Å"], "other_endings": ["in the same DFT with Mo₂C ending in another arrangement of the same planes, which ranks 0.18 J/m² behind: contact potential +0.42 eV and work of separation 4.75 J/m², with a bare work function of 4.21 eV for Mo₂C and Si–C nearest across (its joined cell's furthest atom, of C, moved 1.74 Å; less sure, for a rearranged joined cell)", "in the same DFT with Mo₂C ending in another arrangement of the same planes and Nb₃Si₂ ending in Nb₂Si₂, Si at 1.2 Å, Nb at 1.6 Å, Nb₂ at 2.4 Å, which ranks 1.34 J/m² behind: contact potential +0.26 eV and work of separation 3.58 J/m², with a bare work function of 4.21 eV for Mo₂C, a bare work function of 4.47 eV for Nb₃Si₂ and Si–C nearest across (its joined cell's furthest atom, of Nb, moved 0.41 Å)", "another pair of endings ties with the first, in this ranking or in the potential's alone, so its values could have come first"], "bonding": "shortest distance across 1.96 Å (Si–C, the film's atom first); contacts within 1.17 times their covalent radii and 0.7 Å of both atoms' shortest: Si–C 1.0 per nm² at 1.96 Å, Nb–C 8.1 per nm² at 2.16–2.39 Å, Si–Mo 8.1 per nm² at 2.30–2.77 Å, Nb–Mo 10.2 per nm² at 2.47–3.11 Å", "structure": {"cell_A": [[9.442, 0.0, 0.0], [0.0, 10.415, 0.0], [0.0, 0.0, 38.4]], "symbols": "Mo Mo C C Mo Mo Mo Mo C C Mo Mo Mo Mo C C Mo Mo Mo Mo C C Mo Mo Mo Mo C C Mo Mo Mo Mo C C Mo Mo Mo Mo C C Mo Mo Mo Mo C C Mo Mo Mo Mo C C Mo Mo Mo Mo C C Mo Mo Mo Mo C C Mo Mo Mo Mo C C Mo Mo Mo Mo C C Mo Mo Mo Mo C C Mo Mo Mo Mo C C Mo Mo Mo Mo C C Mo Mo Nb Nb Si Si Si Nb Nb Nb Nb Si Nb Nb Si Si Si Nb Nb Nb Nb Si Nb Nb Si Si Si Nb Nb Nb Nb Si Nb Nb Si Si Si Nb Nb Nb Nb Si Nb Nb Si Si Si Nb Nb Nb Nb Si Nb Nb Si Si Si Nb Nb Nb Nb Si Nb Nb Si Si Si Nb Nb Nb Nb Si Nb Nb Si Si Si Nb Nb Nb Nb Si Nb Nb Si Si Si Nb Nb Nb Nb Si", "substrate_atoms": 96, "positions_from_the_learned_potential_A": [[1.39, 4.79, 6.94], [3.34, 3.02, 6.94], [2.36, 1.3, 6.72], [0.0, 3.91, 8.25], [1.21, 2.19, 8.32], [3.51, 0.41, 8.31], [3.52, 3.01, 9.77], [1.2, 4.8, 9.77], [9.44, 1.3, 9.8], [2.36, 3.9, 11.31], [3.57, 0.41, 11.31], [1.15, 2.19, 11.32], [1.15, 4.8, 12.82], [3.56, 3.02, 12.79], [2.35, 1.31, 12.78], [0.0, 3.95, 14.36], [1.2, 2.23, 14.32], [3.52, 0.37, 14.27], [3.49, 2.99, 15.82], [1.22, 4.87, 15.84], [9.43, 1.37, 15.83], [2.32, 3.81, 17.41], [3.53, 0.25, 17.21], [1.36, 1.84, 17.33], [1.39, 10.0, 6.94], [3.34, 8.23, 6.94], [2.36, 6.51, 6.72], [0.0, 9.11, 8.25], [1.21, 7.4, 8.32], [3.51, 5.62, 8.31], [3.52, 8.22, 9.77], [1.2, 10.0, 9.77], [9.44, 6.51, 9.8], [2.36, 9.11, 11.31], [3.57, 5.62, 11.31], [1.15, 7.4, 11.32], [1.15, 10.02, 12.76], [3.57, 8.21, 12.77], [2.35, 6.52, 12.79], [9.43, 9.13, 14.27], [1.19, 7.41, 14.34], [3.53, 5.61, 14.28], [3.65, 8.22, 15.89], [1.21, 10.06, 15.66], [0.07, 6.62, 15.91], [3.3, 8.48, 18.05], [3.5, 5.53, 17.25], [1.46, 7.89, 17.25], [6.11, 4.79, 6.94], [8.06, 3.02, 6.94], [7.08, 1.3, 6.72], [4.72, 3.91, 8.25], [5.93, 2.19, 8.32], [8.23, 0.41, 8.31], [8.24, 3.01, 9.77], [5.92, 4.8, 9.77], [4.72, 1.3, 9.8], [7.08, 3.9, 11.31], [8.29, 0.41, 11.31], [5.88, 2.19, 11.32], [5.89, 4.78, 12.79], [8.27, 3.04, 12.83], [7.1, 1.31, 12.78], [4.69, 3.89, 14.31], [5.89, 2.18, 14.28], [8.25, 0.44, 14.33], [8.34, 3.14, 15.96], [5.9, 4.72, 15.8], [4.66, 1.24, 15.75], [6.95, 3.95, 17.48], [8.04, 0.55, 17.22], [5.93, 2.21, 17.05], [6.11, 10.0, 6.94], [8.06, 8.23, 6.94], [7.08, 6.51, 6.72], [4.72, 9.11, 8.25], [5.93, 7.4, 8.32], [8.23, 5.62, 8.31], [8.24, 8.22, 9.77], [5.92, 10.0, 9.77], [4.72, 6.51, 9.8], [7.08, 9.11, 11.31], [8.29, 5.62, 11.31], [5.88, 7.4, 11.32], [5.9, 10.0, 12.79], [8.28, 8.22, 12.81], [7.12, 6.48, 12.79], [4.73, 9.09, 14.29], [5.86, 7.36, 14.22], [8.27, 5.68, 14.4], [8.33, 8.34, 15.91], [5.91, 9.95, 15.81], [4.71, 6.44, 15.78], [7.06, 9.12, 17.58], [8.27, 5.57, 17.36], [6.26, 7.26, 16.94], [6.95, 4.92, 31.28], [3.58, 4.92, 31.28], [8.8, 3.19, 31.68], [1.72, 3.19, 31.67], [5.26, 3.18, 30.44], [0.54, 4.92, 29.95], [2.9, 3.19, 29.19], [7.62, 3.19, 29.18], [5.26, 4.92, 28.41], [0.54, 3.19, 28.01], [2.16, 4.92, 26.81], [8.36, 4.93, 26.81], [4.07, 3.17, 26.81], [6.45, 3.21, 26.81], [0.54, 3.19, 25.59], [5.26, 4.92, 25.16], [7.62, 3.19, 24.42], [2.9, 3.19, 24.41], [0.55, 4.9, 23.69], [5.26, 3.21, 23.23], [6.92, 4.93, 22.05], [3.64, 4.93, 22.02], [8.76, 3.1, 21.99], [1.77, 3.13, 21.95], [5.31, 3.27, 20.81], [0.5, 4.88, 20.64], [2.98, 3.26, 19.4], [7.67, 3.09, 19.39], [5.55, 4.98, 18.87], [0.55, 3.91, 18.3], [6.95, 8.39, 31.28], [3.58, 8.39, 31.28], [8.8, 6.66, 31.68], [1.72, 6.66, 31.67], [5.26, 6.66, 30.44], [0.54, 8.39, 29.95], [2.9, 6.66, 29.19], [7.62, 6.66, 29.18], [5.26, 8.4, 28.41], [0.54, 6.66, 28.01], [2.16, 8.39, 26.81], [8.36, 8.4, 26.81], [4.07, 6.64, 26.81], [6.45, 6.68, 26.81], [0.54, 6.66, 25.59], [5.26, 8.4, 25.16], [7.62, 6.66, 24.42], [2.9, 6.66, 24.41], [0.54, 8.41, 23.69], [5.27, 6.65, 23.23], [6.91, 8.41, 22.1], [3.62, 8.39, 22.14], [8.79, 6.68, 22.1], [1.74, 6.67, 22.06], [5.28, 6.71, 20.81], [0.49, 8.41, 20.49], [2.98, 6.8, 19.63], [7.65, 6.82, 19.69], [5.26, 8.53, 18.88], [0.64, 6.4, 18.81], [6.95, 1.45, 31.28], [3.58, 1.45, 31.28], [8.8, 10.13, 31.68], [1.72, 10.13, 31.67], [5.26, 10.13, 30.44], [0.54, 1.45, 29.95], [2.9, 10.13, 29.19], [7.62, 10.13, 29.18], [5.26, 1.45, 28.41], [0.54, 10.13, 28.01], [2.16, 1.45, 26.81], [8.36, 1.46, 26.81], [4.07, 10.12, 26.81], [6.45, 10.15, 26.81], [0.54, 10.13, 25.59], [5.26, 1.45, 25.16], [7.62, 10.13, 24.42], [2.9, 10.13, 24.41], [0.55, 1.46, 23.68], [5.26, 10.13, 23.29], [6.85, 1.44, 22.07], [3.67, 1.46, 22.07], [8.8, 10.19, 22.03], [1.72, 10.18, 22.03], [5.23, 10.02, 20.95], [0.52, 1.47, 20.25], [2.85, 10.07, 19.67], [7.6, 10.06, 19.68], [5.24, 1.33, 19.25], [0.55, 9.96, 18.33]], "relaxed_positions_A": [[1.39, 4.79, 6.94], [3.34, 3.02, 6.94], [2.36, 1.3, 6.72], [0.0, 3.91, 8.25], [1.21, 2.19, 8.32], [3.51, 0.41, 8.31], [3.52, 3.01, 9.77], [1.2, 4.8, 9.77], [9.44, 1.3, 9.8], [2.36, 3.9, 11.31], [3.57, 0.41, 11.31], [1.15, 2.19, 11.32], [1.16, 4.8, 12.82], [3.54, 3.02, 12.8], [2.35, 1.31, 12.78], [0.0, 3.96, 14.38], [1.18, 2.23, 14.32], [3.51, 0.36, 14.29], [3.47, 2.97, 15.81], [1.23, 4.87, 15.84], [9.43, 1.36, 15.84], [2.31, 3.8, 17.42], [3.56, 0.32, 17.27], [1.34, 1.8, 17.35], [1.39, 10.0, 6.94], [3.34, 8.23, 6.94], [2.36, 6.51, 6.72], [0.0, 9.11, 8.25], [1.21, 7.4, 8.32], [3.51, 5.62, 8.31], [3.52, 8.22, 9.77], [1.2, 10.0, 9.77], [9.44, 6.51, 9.8], [2.36, 9.11, 11.31], [3.57, 5.62, 11.31], [1.15, 7.4, 11.32], [1.15, 10.0, 12.77], [3.57, 8.21, 12.77], [2.36, 6.52, 12.78], [9.45, 9.13, 14.3], [1.21, 7.41, 14.34], [3.53, 5.62, 14.3], [3.66, 8.23, 16.0], [1.21, 10.05, 15.69], [0.08, 6.59, 15.91], [3.29, 8.61, 18.1], [3.52, 5.48, 17.29], [1.46, 7.82, 17.25], [6.11, 4.79, 6.94], [8.06, 3.02, 6.94], [7.08, 1.3, 6.72], [4.72, 3.91, 8.25], [5.93, 2.19, 8.32], [8.23, 0.41, 8.31], [8.24, 3.01, 9.77], [5.92, 4.8, 9.77], [4.72, 1.3, 9.8], [7.08, 3.9, 11.31], [8.29, 0.41, 11.31], [5.88, 2.19, 11.32], [5.89, 4.79, 12.8], [8.27, 3.04, 12.84], [7.1, 1.3, 12.78], [4.69, 3.88, 14.32], [5.91, 2.18, 14.29], [8.24, 0.44, 14.35], [8.33, 3.12, 15.94], [5.9, 4.7, 15.8], [4.67, 1.25, 15.75], [6.95, 3.93, 17.51], [8.04, 0.52, 17.26], [5.93, 2.21, 17.07], [6.11, 10.0, 6.94], [8.06, 8.23, 6.94], [7.08, 6.51, 6.72], [4.72, 9.11, 8.25], [5.93, 7.4, 8.32], [8.23, 5.62, 8.31], [8.24, 8.22, 9.77], [5.92, 10.0, 9.77], [4.72, 6.51, 9.8], [7.08, 9.11, 11.31], [8.29, 5.62, 11.31], [5.88, 7.4, 11.32], [5.9, 9.98, 12.81], [8.26, 8.23, 12.82], [7.11, 6.49, 12.8], [4.71, 9.09, 14.32], [5.88, 7.38, 14.26], [8.24, 5.67, 14.42], [8.31, 8.28, 15.86], [5.91, 9.96, 15.83], [4.7, 6.44, 15.82], [7.05, 9.11, 17.6], [8.28, 5.52, 17.39], [6.28, 7.23, 16.98], [6.95, 4.9, 31.36], [3.58, 4.9, 31.36], [8.8, 3.16, 31.76], [1.73, 3.16, 31.75], [5.26, 3.16, 30.52], [0.54, 4.9, 30.03], [2.9, 3.16, 29.26], [7.63, 3.16, 29.26], [5.26, 4.9, 28.48], [0.54, 3.16, 28.09], [2.16, 4.9, 26.88], [8.37, 4.9, 26.89], [4.07, 3.15, 26.88], [6.45, 3.18, 26.88], [0.54, 3.16, 25.67], [5.26, 4.9, 25.24], [7.62, 3.16, 24.49], [2.9, 3.16, 24.49], [0.57, 4.88, 23.76], [5.26, 3.17, 23.29], [6.92, 4.9, 22.15], [3.66, 4.91, 22.08], [8.76, 3.1, 22.07], [1.78, 3.13, 22.0], [5.32, 3.23, 20.87], [0.48, 4.87, 20.67], [3.02, 3.19, 19.38], [7.68, 3.08, 19.45], [5.54, 4.95, 18.92], [0.57, 3.87, 18.33], [6.95, 8.37, 31.36], [3.58, 8.37, 31.36], [8.8, 6.63, 31.76], [1.73, 6.63, 31.75], [5.26, 6.63, 30.52], [0.54, 8.37, 30.03], [2.9, 6.63, 29.26], [7.63, 6.64, 29.26], [5.26, 8.37, 28.48], [0.54, 6.64, 28.09], [2.16, 8.37, 26.88], [8.37, 8.37, 26.89], [4.07, 6.62, 26.88], [6.45, 6.65, 26.88], [0.54, 6.64, 25.67], [5.26, 8.37, 25.24], [7.62, 6.64, 24.49], [2.9, 6.64, 24.49], [0.54, 8.38, 23.76], [5.27, 6.62, 23.3], [6.9, 8.37, 22.18], [3.63, 8.37, 22.2], [8.79, 6.64, 22.16], [1.76, 6.64, 22.1], [5.28, 6.67, 20.87], [0.48, 8.38, 20.56], [2.97, 6.79, 19.61], [7.64, 6.77, 19.73], [5.27, 8.48, 18.95], [0.64, 6.37, 18.84], [6.95, 1.43, 31.36], [3.58, 1.42, 31.36], [8.8, 10.11, 31.76], [1.73, 10.11, 31.75], [5.26, 10.1, 30.52], [0.54, 1.43, 30.03], [2.9, 10.11, 29.26], [7.63, 10.11, 29.26], [5.26, 1.43, 28.48], [0.54, 10.11, 28.09], [2.16, 1.43, 26.88], [8.37, 1.43, 26.89], [4.07, 10.09, 26.88], [6.45, 10.13, 26.88], [0.54, 10.11, 25.67], [5.26, 1.43, 25.24], [7.62, 10.11, 24.49], [2.9, 10.11, 24.49], [0.55, 1.44, 23.75], [5.26, 10.12, 23.35], [6.87, 1.41, 22.15], [3.66, 1.43, 22.12], [8.79, 10.14, 22.11], [1.73, 10.14, 22.1], [5.25, 10.01, 20.99], [0.5, 1.44, 20.35], [2.86, 10.07, 19.72], [7.61, 10.03, 19.71], [5.29, 1.32, 19.28], [0.56, 9.92, 18.38]], "largest_force_eV_per_A": 0.061}, "notes_on_the_results": {"warnings": ["The joined cell has rearranged, moving an atom of C in Mo₂C by 1.3 Å, and another search could end elsewhere."]}, "run_times": ["structure search with the learned potential PET-MAD and D3 (186 atoms): 437 s on 16 vCPUs (Intel Xeon).", "r²SCAN+rVV10 relaxation of a slab in our DFT code, 7 runs (90 to 186 atoms): 103 to 825 s each on 16 vCPUs (Intel Xeon).", "r²SCAN+rVV10 single point of a slab in our DFT code, 3 runs (186 atoms): 241 to 304 s each on 60 vCPUs (Intel Xeon).", "r²SCAN+rVV10 single point of a slab in our DFT code, 4 runs (90 to 96 atoms): 82 to 105 s each on 16 vCPUs (Intel Xeon)."]}